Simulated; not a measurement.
{"formula": "SrLa2ZrO6", "space_group": "R3", "property": "piezoelectric response", "method": {"name": "r²SCAN, from the Berry phases and stresses of strained cells, the Born charges and the vibrations at Γ, at 0 K", "program": "dft", "known_error": "In our tests of r²SCAN on three crystals like wurtzite, d₃₃ was 2 to 20% from the measured one, and a soft crystal's coefficients, or those whose electrons' and atoms' parts largely cancel, can be much further off."}, "notes": ["The coefficients are the independent ones of one domain, in Voigt's notation, with x along a and y in the plane of a and b. e is for a held strain, and d for a free crystal. Both change sign in the inverted crystal.", "The remaining notes are on the crystal's structure and ground state.", "The gap in r²SCAN is typically 20 to 30% too narrow, by our tests."], "caution": "Some of these results are doubtful; see the notes after them.", "values": {"largest_longitudinal_e_C_per_m2": 1.21, "largest_longitudinal_d_pC_per_N": 10.6, "largest_shear_d_pC_per_N": 9.7, "size_of_hydrostatic_d_pC_per_N": 9.9, "largest_longitudinal_g_mV_m_per_N": 56.4, "largest_thickness_coupling_k2_percent": 6.6, "largest_shear_thickness_coupling_k2_percent": 2.7, "largest_clamped_film_e31f_C_per_m2": 0.35, "largest_harvesting_figure_GPa": 0.73, "e_C_per_m2": {"e11": -0.27, "e14": -0.02, "e15": -0.37, "e22": -0.1, "e31": -0.6, "e33": -1.21}, "d_pC_per_N": {"d11": -1.9, "d14": 0.2, "d15": -7.4, "d22": -1.2, "d31": 0.3, "d33": -10.6}, "elastic_constants_GPa": {"C11": 223, "C12": 120, "C13": 67.0, "C33": 118, "C44": 46.8, "C14": 3.0, "C15": 9.4}}, "structure": {"cell": {"a": 6.034, "c": 15.243}, "sites": [["Sr", "3a", 0, 0, 0], ["La", "3a", 0, 0, 0.2278], ["La", "3a", 0, 0, 0.7289], ["Zr", "3a", 0, 0, 0.5096], ["O", "9b", 0.0511, 0.3382, 0.1136], ["O", "9b", 0.0652, 0.6646, 0.271]], "relaxed_in": "r²SCAN", "starting_structure": "a calculated one from the Alexandria database"}, "ground_state": {"method": "r²SCAN", "program": "dft", "energy_above_hull_meV_per_atom": 67, "magnetic_order": "none"}, "notes_on_the_results": {"notes": ["The longitudinal e is largest in size along c, at −1.21 C/m². Of that, +0.12 comes from the electrons with the atoms held, and −1.33 from the atoms' shifts, to which the vibration at 184 cm⁻¹ (41% O, 28% La and 22% Sr, by kinetic energy) gives −0.93.", "A plate's most nearly longitudinal thickness vibration has a coupling k² of up to 6.6%, with the plate's normal along c. Along it, the static permittivity with the cell held is 19.8, and the stiffness against stretching is 118 GPa. A shear thickness vibration's k² is up to 2.7%, with the normal along (x, y, z) = (0.46, 0.69, 0.56). Its motion is along (x, y, z) = (−0.33, −0.25, 0.91), with an e of 0.48 C/m² in size and a stiffness at zero field of 49.2 GPa. The static permittivity along that normal is 19.1.", "In a film that its substrate holds in the plane, the transverse coefficient e₃₁,f, which is the charge on its faces for a stretch in the plane, is up to 0.35 C/m² in size, with the film's normal along (x, y, z) = (0.66, 0.75, 0.00). With that normal, e₃₁,f is −0.35 C/m² for a stretch along (x, y, z) = (0.75, −0.66, −0.06), against −0.07 for one across that. Of the −0.35, −0.09 comes from the electrons with the atoms held, and −0.26 from the atoms' shifts, to which the vibration at 312 cm⁻¹ (75% O and 21% Zr, by kinetic energy) gives −0.70. The harvesting figure e₃₁,f²/ε is up to 0.73 GPa, with the normal along (x, y, z) = (0.66, 0.75, 0.04), where the film's relative permittivity is 19.2.", "In size, the largest longitudinal d is 10.6 pC/N, along c. The largest voltage coefficient g of a plate with electrodes on its faces, which is d over the free crystal's permittivity, both along its normal, is 56.4 mV m/N, along c. The largest shear coefficient of any cut is 9.7 pC/N in size, with the field along (x, y, z) = (0.58, 0.58, 0.57), and the shear in a plane that contains the field. The hydrostatic coefficient, which is the polarisation that an equal pressure on all sides gives, is 9.9 pC/N in size. For a field along the polar axis, in whichever sense gives the larger result, the least of the three principal strain coefficients is −0.3 pC/N. That is no further from zero than its error of 0.8 pC/N, so its sign isn't settled."]}, "run_times": {"this_property": ["r²SCAN DFPT Γ-point phonons, permittivity and Born charges with their ground state (10 atoms, 4×4×4 k-mesh, further k-points of its own for the field's response): 33 s on 16 vCPUs (Intel Xeon).", "r²SCAN single point with Berry-phase polarisation, 5 runs (10 atoms, 4×4×4 k-mesh): 14 to 24 s each on 4 vCPUs (Intel Xeon), summing to 1.8 min.", "Together these used 16 vCPU-minutes."]}}